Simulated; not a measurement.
{"reaction": "Sb(NEtMe)3 → Sb(NHMe)(NEtMe)2 + C2H4", "what": "Loss of an alkene from NEtMe in tris(ethylmethylamido)antimony, in the gas", "ligands": {"NEtMe": "ethylmethylamido", "NHMe": "methylamido"}, "about": "Each species is calculated as one uncharged molecule in vacuum, in its lowest form found, whatever its form in a real solid, liquid or vapour. Molecules are chosen to fill series, and some have never been made.", "series": ["Loss of an alkene from NEtMe in M(NEtMe)3, in the gas", "Loss of an alkene from X in SbX3, in the gas"], "method": {"program": "The DFT code, in Gaussian basis sets, with all electrons and scalar relativity (X2C).", "structures": "Shapes, conformers and spins were searched with the learned potential OrbMol-v2. The lowest few of each spin were then relaxed in PBE0-D3(BJ), which also gave the harmonic vibrations. That used x2c-TZVPPall on C and H, and the energies' basis on other atoms.", "energies": "Single points on those structures, each with a search for lower electronic states, in x2c-TZVPPall (quadruple zeta from K on) with added diffuse functions, and with no counterpoise correction. Open shells are unrestricted, and so is a singlet where that lowers it. Each species has the spin that is lowest in ωB97M-V, which is the main method. ωB97M(2) is a double hybrid.", "CCSD(T)": "On restricted Hartree–Fock orbitals, in x2c-TZVPPall, plus MP2's change on going to x2c-QZVPPall with added diffuse functions. Hf to Hg instead have cc-pwCVTZ-PP and cc-pwCVQZ-PP, with core potentials. The valence is correlated, with any shells just under it, and the rest is frozen. It isn't extrapolated to a complete basis.", "thermal_terms": "An ideal gas at 1 bar, of rigid rotors with PBE0-D3(BJ)'s unscaled harmonic vibrations. The entropy of modes under about 100 cm⁻¹ is damped by Grimme's formula. Only one conformer counts, so entropies and free energies of floppy molecules are rough. All the methods share these terms, and the spin–orbit shift.", "charges_and_bond_orders": "Intrinsic charges and spin populations come from the DFT code's own form of intrinsic atomic orbitals, and bond orders are Wiberg–Mayer indices in similar orbitals.", "spin_orbit_coupling": "Its shift is that of self-consistent two-component PBE0, in a triple-zeta basis with spin–orbit core potentials on heavy atoms. A light degenerate radical has its first-order lowering instead, and a free F, Cl or Br atom has its hydride's shift plus that lowering (an atom's from the DFT code's built-in PBE atom)."}, "check_against_measurements": "This kind of step is unchecked, as the check had no such case. On 16 measured enthalpies of reductive elimination (of H2, CH4, SiH4 or a halogen, mostly from groups 13 and 14), ωB97M-V is off by a mean of 11 kJ/mol (3.7%), and passes the marks that were set beforehand.", "check_of_the_search": "Of 139 random reactions that were searched again, with 2.5 times the effort and other random starts, 0 of 263 species and 2 of 32 saddles came out over 4 kJ/mol lower. The largest fall in a barrier was 41 kJ/mol (13%). The reaction enthalpies moved by a mean of 0.1 kJ/mol (0.04%). That leaves out 1 whose repeat hadn't ended.", "products_less_reactants": {"enthalpy_at_298_K_kJ_per_mol": {"ωB97M-V": 79.7, "PBE0-D3(BJ)": 93.5, "r²SCAN-D4": 83.8, "ωB97M(2)": 82.2, "CCSD(T)": 76.8}, "agreement": "The 5 values agree on its sign. They span 17 kJ/mol, or 21% of ωB97M-V's.", "its_parts_kJ_per_mol": {"ωB97M-V electronic energy": 89.9, "spin–orbit shift": 0.0, "PBE0-D3(BJ) zero-point energy": -13.5, "heating to 298 K": 3.3}, "PBE0-D3(BJ)_entropy_at_298_K_J_per_mol_K": 171, "ωB97M-V_Gibbs_energy_at_1_bar_kJ_per_mol": {"298 K": 29, "500 K": -7, "700 K": -43}, "D3(BJ)_dispersion's_part_of_PBE0's_value_kJ_per_mol": 16.4}, "barrier": {"path": "One step, in the reactant's spin, in which a hydrogen moves from the alkyl group's second carbon to the ligand's donor atom, whose bond to that group breaks. No other mechanism was searched, and one may be faster.", "search": "It's the lowest found in 48 tries with the learned potential OrbMol-v2, refined in PBE0-D3(BJ). Only the potential's own saddle, which lies close by, was followed downhill to both sides.", "check_against_measurements": "This kind of step is unchecked, as the check had no such case. A check on 9 measured activation energies (of β-hydride elimination from alkyls of B, Al and Ga, and of the decay of SiH4, Si2H6 and GeH4) missed its marks, as only 5 gave a saddle in PBE0. With ωB97M-V added for such saddles, 9 of the same cases give one, and ωB97M-V is off by a mean of 10 kJ/mol (6.3%), and most on Si2H6, whose saddle lies under its products. Its changes between like molecules are 83% off, and too few are clear for a verdict.", "from_the_separate_reactants_to_the_saddle_without_tunnelling": {"enthalpy_at_298_K_kJ_per_mol": {"ωB97M-V": 261.7, "PBE0-D3(BJ)": 251.2, "r²SCAN-D4": 243.0, "ωB97M(2)": 261.3, "CCSD(T)": 257.4}, "agreement": "The 5 values agree on its sign. They span 19 kJ/mol, or 7% of ωB97M-V's.", "its_parts_kJ_per_mol": {"ωB97M-V electronic energy": 276.5, "spin–orbit shift": -0.1, "PBE0-D3(BJ) zero-point energy": -14.4, "heating to 298 K": -0.3}, "PBE0-D3(BJ)_entropy_at_298_K_J_per_mol_K": -1, "ωB97M-V_Gibbs_energy_at_1_bar_kJ_per_mol": {"298 K": 262, "500 K": 263, "700 K": 263}, "D3(BJ)_dispersion's_part_of_PBE0's_value_kJ_per_mol": -2.4}, "saddle_in_PBE0-D3(BJ)": {"imaginary_wavenumber_cm⁻¹": 875, "breaking": [{"bond": "C–H", "length_Å": 1.735, "order": 0.27}, {"bond": "N–C", "length_Å": 1.536, "order": 0.88}], "forming": [{"bond": "N–H", "length_Å": 1.133, "order": 0.59}], "moving_hydrogen's_intrinsic_charge_e": 0.26, "centre's_intrinsic_charge_e": 1.06, "atoms_Å": "Sb 0.000 0.000 0.000; C -2.387 2.362 -1.609; C -2.072 0.899 -1.890; N -1.884 0.068 -0.716; C -3.079 -0.127 0.068; H -2.507 2.916 -2.542; H -1.582 2.828 -1.035; H -3.311 2.471 -1.038; H -2.878 0.463 -2.495; H -1.167 0.841 -2.504; H -2.929 -0.890 0.831; H -3.890 -0.473 -0.585; H -3.432 0.779 0.577; C -1.896 2.348 2.701; C -1.011 1.112 2.688; N -0.001 1.123 1.653; C 1.108 2.014 1.887; H -2.413 2.464 1.747; H -1.316 3.256 2.880; H -2.645 2.273 3.492; H -1.629 0.217 2.583; H -0.516 1.008 3.663; H 1.609 1.785 2.838; H 1.853 1.919 1.093; H 0.805 3.068 1.918; C -0.644 -2.553 3.277; C 0.390 -2.157 2.278; N -0.503 -1.781 1.086; C -0.730 -2.929 0.197; H -0.625 -1.990 4.207; H -0.733 -3.622 3.460; H -1.332 -1.830 1.858; H 1.095 -2.922 1.939; H 0.953 -1.260 2.547; H -1.133 -3.748 0.798; H 0.200 -3.250 -0.272; H -1.450 -2.661 -0.577"}}, "rates": {"method": "Transition-state theory for this one path, with no tunnelling or recrossing. It's capped where the step or its reverse would outrun the collisions of hard spheres 5 Å across. It's the forward rate alone, in the high-pressure limit, so a small molecule at a reactor's pressure can be far slower, and a surface far faster. The rates aren't checked against measurements, and an error of 10 kJ/mol changes one 8-fold at 300 °C. The methods share their entropies, whose error can be tenfold too, and isn't in the spread.", "200 °C": {"log10_of_the_rate_per_s": {"ωB97M-V": -16.0, "PBE0-D3(BJ)": -14.8, "r²SCAN-D4": -13.9, "ωB97M(2)": -15.9, "CCSD(T)": -15.5}, "spread_across_methods_in_powers_of_ten": 2.1, "in_ωB97M-V": {"set_by": "the saddle", "ΔH_kJ_per_mol": 262, "log10_of_the_prefactor_of_exp(−ΔH/RT)_per_s": 12.9}}, "300 °C": {"log10_of_the_rate_per_s": {"ωB97M-V": -10.9, "PBE0-D3(BJ)": -9.9, "r²SCAN-D4": -9.2, "ωB97M(2)": -10.8, "CCSD(T)": -10.5}, "spread_across_methods_in_powers_of_ten": 1.7, "in_ωB97M-V": {"set_by": "the saddle", "ΔH_kJ_per_mol": 262, "log10_of_the_prefactor_of_exp(−ΔH/RT)_per_s": 13.0}}, "400 °C": {"log10_of_the_rate_per_s": {"ωB97M-V": -7.3, "PBE0-D3(BJ)": -6.4, "r²SCAN-D4": -5.8, "ωB97M(2)": -7.2, "CCSD(T)": -6.9}, "spread_across_methods_in_powers_of_ten": 1.5, "in_ωB97M-V": {"set_by": "the saddle", "ΔH_kJ_per_mol": 262, "log10_of_the_prefactor_of_exp(−ΔH/RT)_per_s": 13.1}}}, "species": [{"species": "Sb(NEtMe)3", "name": "tris(ethylmethylamido)antimony", "formula": "C9H24N3Sb", "spin": "singlet", "starts_relaxed": {"by the learned potential": 68, "by DFT, until clearly higher": 2}, "in_PBE0-D3(BJ)": {"bonds_to_the_centre": [{"ligand": "NEtMe", "count": 2, "distances_Å": {"Sb–N": 2.021}, "bond_order": 0.84, "relaxed_force_constant_N_per_m": 264, "ligand's_intrinsic_charge_e": -0.36}, {"ligand": "NEtMe", "count": 1, "distances_Å": {"Sb–N": 2.042}, "bond_order": 0.79, "relaxed_force_constant_N_per_m": 249, "ligand's_intrinsic_charge_e": -0.37}], "angles_degrees": {"N–Sb–N": [91, 93, 107]}, "centre's_charge_e": {"intrinsic": 1.1, "Bader": 1.61}, "dipole_moment_D": 0.26, "highest_filled_level_eV": -5.73, "orbital_gap_eV": 5.43, "zero_point_energy_kJ_per_mol": 868.6, "entropy_at_298_K_J_per_mol_K": 590, "strongest_harmonic_infrared_bands_[cm⁻¹,km/mol]": [[896, 113], [1015, 236], [2939, 116], [2957, 132], [2978, 211]], "atoms_Å": "Sb 0.000 0.000 0.000; C -2.350 2.516 -1.592; C -2.017 1.064 -1.909; N -1.862 0.204 -0.759; C -3.071 -0.069 -0.028; H -2.455 3.099 -2.511; H -1.561 2.969 -0.988; H -3.287 2.602 -1.039; H -2.799 0.647 -2.560; H -1.090 1.033 -2.492; H -2.861 -0.765 0.784; H -3.816 -0.536 -0.687; H -3.535 0.825 0.408; C -1.911 2.292 2.656; C -0.979 1.089 2.692; N 0.058 1.097 1.690; C 1.037 2.145 1.816; H -2.387 2.380 1.678; H -1.377 3.223 2.855; H -2.693 2.193 3.411; H -1.561 0.172 2.568; H -0.515 1.025 3.689; H 1.527 2.108 2.799; H 1.817 2.029 1.059; H 0.620 3.154 1.696; C -0.469 -2.801 3.215; C 0.299 -2.102 2.105; N -0.553 -1.687 1.008; C -1.005 -2.787 0.185; H -1.253 -2.150 3.606; H 0.202 -3.064 4.036; H -0.937 -3.723 2.866; H 1.105 -2.768 1.753; H 0.781 -1.212 2.519; H -1.695 -3.434 0.737; H -0.179 -3.420 -0.175; H -1.546 -2.407 -0.683"}}, {"species": "Sb(NHMe)(NEtMe)2", "name": "bis(ethylmethylamido)(methylamido)antimony", "formula": "C7H20N3Sb", "spin": "singlet", "starts_relaxed": {"by the learned potential": 48, "by DFT, until clearly higher": 2}, "in_PBE0-D3(BJ)": {"bonds_to_the_centre": [{"ligand": "NHMe", "count": 1, "distances_Å": {"Sb–N": 2.022}, "bond_order": 0.85, "relaxed_force_constant_N_per_m": 242, "ligand's_intrinsic_charge_e": -0.36}, {"ligand": "NEtMe", "count": 1, "distances_Å": {"Sb–N": 2.019}, "bond_order": 0.84, "relaxed_force_constant_N_per_m": 267, "ligand's_intrinsic_charge_e": -0.37}, {"ligand": "NEtMe", "count": 1, "distances_Å": {"Sb–N": 2.04}, "bond_order": 0.8, "relaxed_force_constant_N_per_m": 252, "ligand's_intrinsic_charge_e": -0.37}], "angles_degrees": {"N–Sb–N": [91, 92, 106]}, "centre's_charge_e": {"intrinsic": 1.1, "Bader": 1.6}, "dipole_moment_D": 0.68, "highest_filled_level_eV": -5.8, "orbital_gap_eV": 5.45, "zero_point_energy_kJ_per_mol": 720.9, "entropy_at_298_K_J_per_mol_K": 542, "strongest_harmonic_infrared_bands_[cm⁻¹,km/mol]": [[449, 92], [1018, 177], [2939, 117], [2956, 122], [2981, 164]], "atoms_Å": "Sb 0.000 0.000 0.000; C -2.069 2.043 0.978; N -0.686 1.615 1.006; H -2.728 1.463 1.637; H -2.453 1.947 -0.038; H -2.154 3.098 1.260; H -0.266 1.706 1.919; C -1.867 -2.423 2.302; C -1.288 -2.536 0.898; N -1.477 -1.375 0.062; C -2.836 -1.120 -0.340; H -1.414 -1.585 2.839; H -1.682 -3.335 2.874; H -2.946 -2.260 2.279; H -1.727 -3.411 0.397; H -0.213 -2.739 0.974; H -3.249 -1.994 -0.862; H -3.506 -0.890 0.499; H -2.863 -0.275 -1.029; C -1.282 2.851 -2.940; C -0.248 2.087 -2.128; N -0.694 0.756 -1.763; C -0.700 -0.172 -2.872; H -2.218 2.936 -2.385; H -0.921 3.858 -3.163; H -1.496 2.360 -3.891; H 0.696 2.045 -2.699; H -0.042 2.643 -1.210; H -1.464 0.102 -3.608; H 0.265 -0.213 -3.402; H -0.939 -1.177 -2.520"}}, {"species": "C2H4", "name": "ethylene", "formula": "C2H4", "smiles": "C=C", "spin": "singlet"}], "run_times": ["search over shapes, conformers and spins, with the learned potential OrbMol-v2, 3 runs (6 to 37 atoms): 14 to 839 s each on 4 vCPUs (AMD EPYC, Intel Xeon).", "PBE0-D3(BJ) relaxations and vibrations, in the DFT code, 2 runs (31 to 37 atoms): 414 to 601 s each on 16 vCPUs (AMD EPYC).", "single points in four functionals, with PBE0's charges and bond orders, in the DFT code, 3 runs (31 to 37 atoms): 170 to 311 s each on 16 vCPUs (AMD EPYC).", "PBE0-D3(BJ) relaxations and vibrations, in the DFT code (6 atoms): 10 s on 4 vCPUs (AMD EPYC).", "single points in four functionals, with PBE0's charges and bond orders, in the DFT code (6 atoms): 17 s on 4 vCPUs (AMD EPYC).", "PBE0 single points without and with spin–orbit coupling, in the DFT code, 2 runs (37 atoms): 26 to 29 s each on 16 vCPUs (AMD EPYC).", "CCSD(T) in a triple-zeta basis, and MP2 in a quadruple-zeta one, in the DFT code, 3 runs (31 to 37 atoms): 61 to 87 s each on one H200.", "PBE0 single points without and with spin–orbit coupling, in the DFT code (31 atoms): 40 s on 8 vCPUs (AMD EPYC).", "PBE0 single points without and with spin–orbit coupling, in the DFT code (6 atoms): 3 s on 4 vCPUs (AMD EPYC).", "CCSD(T) in a triple-zeta basis, and MP2 in a quadruple-zeta one, in the DFT code (6 atoms): 5 s on 4 vCPUs (AMD EPYC).", "search for the saddle point, with the learned potential OrbMol-v2 (37 atoms): 1,367 s on 4 vCPUs (AMD EPYC).", "PBE0-D3(BJ) saddle search and vibrations, in the DFT code (37 atoms): 474 s on 16 vCPUs (AMD EPYC)."]}